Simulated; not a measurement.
{"title": "Infrared bands before and after a step. H* + H* → H₂(g), at two neighbouring top atoms (Ga–H and Ga–H) on H-covered Al₀.₂₅Ga₀.₇₅N(0001)", "sort": "recombinative desorption", "process": "epitaxy on Al₀.₂₅Ga₀.₇₅N from the vapour, or its doping, pretreatment or contamination", "equation": "H* + H* → H₂(g)", "surface": "H-covered Al₀.₂₅Ga₀.₇₅N(0001): the face that ends in Ga. Three top atoms in four bear H. The site is two neighbouring top atoms (Ga and Ga), which each bear H. In the equation, * marks a group on the surface.", "series": [{"series": "recombinative desorption, as the crystal changes (reaction: H* + H* → H₂(g); face: (0001); cover of the other sites: H; site: two neighbouring top atoms)", "what_changes": "the crystal", "here": "Al₀.₂₅Ga₀.₇₅N, at two neighbouring top atoms (Ga–H and Ga–H), with one top atom in four uncovered"}, {"series": "recombinative desorption, as the reaction changes (crystal: Al₀.₂₅Ga₀.₇₅N; face: (0001); cover of the other sites: H; site: two neighbouring top atoms)", "what_changes": "the reaction", "here": "H* + H* → H₂(g), at two neighbouring top atoms (Ga–H and Ga–H), with one top atom in four uncovered"}], "method": {"structures": "The slab has 8 atomic layers, and was built at the weighted mean of the r²SCAN+rVV10 lattice constants of GaN and AlN. Its atoms are in one fixed random arrangement, apart from the site's, and other arrangements would give other values. Its lowest two layers are held, as is the underside's ending of H on three dangling bonds in four and BF₃ on the fourth. The top's reconstruction and cover were chosen, and weren't tested against others. A learned potential (or in a few steps a rule) proposed the step's product, and r²SCAN+rVV10 in our DFT code relaxed it and the surface before the step. Lower forms may exist. The periodic cell is 10.94 by 10.94 Å at 120°, with about 10 Å of vacuum along z. For this record each method relaxed all but the 45 held atoms again, in that same cell, by our quasi-Newton optimiser on VASP's forces, to 0.015 eV/Å unless a doubt says otherwise.", "dft": "Plane-wave PAW DFT in VASP 6.6.1, with a cutoff of 520 eV, a 2×2 mesh of k-points shifted from Γ by 0.5 and 0.5 of a step, Gaussian smearing of 0.02 eV, a dipole correction, and no spin unless a note says so. A value is r²SCAN+rVV10's unless it names another method.", "vibrations": "Each method's force constants are from central differences of its forces, at ±0.03 Å, or ±0.015 Å for an H on C, N, O, F or another H. Only the atoms whose positions are listed move: the added and the reacting groups, some other groups whose bond to H the step stretches, shortens or turns, and some of the atoms that hold them. The others are held in place, and atoms that a translation of the slab relates share their constants.", "bands": "A band gathers nearby modes with one assignment, and gives their summed intensity and their mean wavenumber, weighted by the intensities of r²SCAN+rVV10's modes. Another method's modes, and those with every moving H replaced by D, are matched by overlap, and left out where that is poor. Modes under 300 cm⁻¹ aren't given, nor the slab's own, nor most that are dark because like groups move out of phase. A band's coupling is the kinetic energy that the held neighbours would have as free masses, as a share of its own. It's stated from 4%, where the band is less sure, and the band is left out from 8%, or from 30% for a ligand's own motion. Some that are given still lie among the slab's own phonons, and would mix with them.", "assignments": "Our code makes the assignments, by each bond's share of the potential energy and the bends' kinetic energies. Shares are rough for bends, and for bonds in a ring or a bridge, so a name with a share under half is unsure too. “On” lists a group's bonded neighbours, and a dash says nothing of a bond's order. A force constant is the Cartesian one between the bond's two atoms, along the bond, and not a valence one.", "intensities": "An intensity is the usual double-harmonic one, per mole of cells, for only the named directions of the field. The normal one is from the slope of the whole cell's dipole, so it includes the slab's screening, and is that for a field in the vacuum. That slope is found from the forces in fields of ±0.1 V/Å. The in-plane one sums both directions, from PBEsol's Born charges by perturbation theory, with no dipole correction. These are rough on so few k-points, and what their sum misses zero by is taken off the slab's own heavy atoms.", "anharmonicity": "“With anharmonicity” is an estimate for stretches of H, which takes each bond as a Morse oscillator whose exponent is from DFT's forces at ±0.06 Å, with one exponent for all of a carbon's H. It's rough for hydrogen-bonded groups."}, "known_errors": ["Against 31 measured bands of groups on semiconductors, r²SCAN+rVV10's wavenumbers (with anharmonicity for stretches of H, and otherwise harmonic) are a median 0.6% off, or 12 cm⁻¹, with 12 too high. 30 are within 6%, and the worst is 7% off. Of 23 differences of 20 cm⁻¹ or more between like bands, 23 have the right sign, and their median error is 30%. That passed our marks, which were a median of 2.5%, nine in ten within 6%, four signs in five, and differences to 50%.", "Intensities weren't checked on surfaces. In 21 measured bands of 8 small gases, r²SCAN+rVV10's are a median 18% off, and lie between 0.7 and 1.6 times the measured ones, which are themselves unsure by 10 to 20%.", "On 10 structures, letting one more shell of atoms move moved the bands above 1200 cm⁻¹ by a median of under 0.1% (at most 0.9%), and moved or split the lower ones by a median 0.7% (at most 7.4%). The former's intensities of over 10 km/mol changed by a median of under 1% (at most 87%).", "On 10 structures, a cutoff of 800 eV with finer grids (or on a metal a finer k-mesh and semicore shells) moved the bands above 1200 cm⁻¹ by a median 0.4% (at most 0.9%), and moved or split the lower ones by a median 0.2% (at most 2.1%). The former's intensities of over 10 km/mol changed by a median 3% (at most 25%).", "Wavenumbers are unscaled, and are for this one structure at rest, with its periodic images moving in phase. Overtones, Fermi resonances, line widths, temperature, other conformers and sites, and coupling to groups that are held are all left out."], "before_the_step": {"moving_atoms": "Ga₂H₂", "modes_given": "2 of 12", "bands": [{"assignment": "Ga–H stretch of GaH on three N", "at": "Ga3 Ga6", "modes": 2, "harmonic_per_cm": {"r²SCAN+rVV10": 2011, "rev-vdW-DF2": 1948, "PBEsol": 1960}, "range_per_cm": [2003, 2011], "with_anharmonicity_per_cm": 1941, "harmonic_with_D_per_cm": 1431, "normal_intensity_km_per_mol": {"r²SCAN+rVV10": 50, "rev-vdW-DF2": 44, "PBEsol": 39}, "in_plane_intensity_km_per_mol": {"PBEsol": 1.2}, "bond_Å": {"r²SCAN+rVV10": 1.545, "rev-vdW-DF2": 1.556, "PBEsol": 1.551}, "force_constant_eV_per_Å2": 13.4}], "strongest_left_out_for_their_coupling": ["bend of GaH on three N"], "agreement": "rev-vdW-DF2's wavenumbers lie a mean 3.1% below r²SCAN+rVV10's. PBEsol's wavenumbers lie a mean 2.5% below r²SCAN+rVV10's.", "positions_Å": "Ga3 0.92 1.61 15.24; Ga6 3.62 3.18 15.23; H125 3.69 3.19 16.77; H126 0.92 1.58 16.79"}, "difference_spectrum": {"about": "r²SCAN+rVV10's harmonic spectrum of the moving groups alone, after the step less before, for a field along the normal, with Gaussian lines 20 cm⁻¹ wide at half height. These are its largest peaks above 950 cm⁻¹ that come from the bands given, each as the km/mol of one line of the same height. A band that only shifts makes a loss beside a gain, though one of the two can be too low or too weak to be listed. Gases aren't included. Nor are any groups that were held, whose intensities can change by as much or more, as an adsorbate screens or turns them.", "peaks": [{"per_cm": 2011, "loss": 50, "mostly": "Ga–H stretch of GaH on three N"}]}, "notes": ["No bands were calculated after the step, where the reacting site has only bare atoms."], "run_times": ["r²SCAN+rVV10 relaxation in VASP, after a rough warm-up in PBEsol (126 atoms): 2,844 s on 32 vCPUs (Intel Xeon).", "r²SCAN+rVV10 force constants and dipole derivatives by finite differences in VASP, after a rough warm-up in PBEsol (126 atoms): 10,445 s on 32 vCPUs (AMD EPYC).", "r²SCAN+rVV10 forces in two fields along the normal in VASP, after a rough warm-up in PBEsol (126 atoms): 2,016 s on 32 vCPUs (Intel Xeon).", "rev-vdW-DF2 relaxation in VASP, after a rough warm-up in PBEsol (126 atoms): 1,577 s on 32 vCPUs (AMD EPYC).", "rev-vdW-DF2 force constants and dipole derivatives by finite differences in VASP, after a rough warm-up in PBEsol (126 atoms): 6,255 s on 32 vCPUs (AMD EPYC).", "rev-vdW-DF2 forces in two fields along the normal in VASP, after a rough warm-up in PBEsol (126 atoms): 878 s on 32 vCPUs (AMD EPYC).", "PBEsol relaxation in VASP, after a rough warm-up in PBEsol (126 atoms): 1,118 s on 16 vCPUs (Intel Xeon).", "PBEsol force constants and dipole derivatives by finite differences in VASP, after a rough warm-up in PBEsol (126 atoms): 8,304 s on 16 vCPUs (AMD EPYC).", "PBEsol Born charges by perturbation theory in VASP, after a rough warm-up in PBEsol (126 atoms): 9,358 s on 16 vCPUs (Intel Xeon).", "PBEsol forces in two fields along the normal in VASP, after a rough warm-up in PBEsol (126 atoms): 1,136 s on 16 vCPUs (AMD EPYC)."]}